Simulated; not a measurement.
{"formula": "Na2LiI3", "space_group": "Immm", "property": "Bader charges", "method": {"name": "r²SCAN+rVV10, with Bader's analysis of the density", "program": "our DFT code", "known_error": "In our tests on over 100 crystals, our DFT code's and VASP's mean charges of an element differed by 0.01 e in the median, and by about 0.3 e at most, in perchlorates, where our DFT code's match a calculation with all the electrons."}, "notes": ["A Bader charge is not an oxidation state: in a salt it's usually smaller, and in an alloy it also counts how the atoms share the space.", "Our own script averages the atoms' charges, and gives any maximum of the density on a bond between two like atoms of a non-metal or metalloid to those atoms.", "The values leave out spin–orbit coupling.", "The remaining notes are on the crystal's structure and ground state.", "The gap of a halide in r²SCAN+rVV10 is typically 25 to 35% too narrow, by our tests.", "With spin–orbit coupling a gap in r²SCAN+rVV10 is usually too narrow, so it needn't be nearer the real one than the gap without."], "structure": {"cell": {"a": 4.401, "b": 6.295, "c": 13.296}, "sites": [["Na", "4i", 0, 0, 0.3311], ["Li", "2a", 0, 0, 0], ["I", "2d", 0.5, 0, 0.5], ["I", "4j", 0.5, 0, 0.1569]], "relaxed_in": "r²SCAN+rVV10", "starting_structure": "a calculated one from the Alexandria database"}, "values": {"mean_charges_e": {"Na": 0.86, "Li": 0.92, "I": -0.88}, "mean_basin_volumes_Å3": {"Na": 9.9, "Li": 4.5, "I": 53.3}}, "ground_state": {"method": "r²SCAN+rVV10", "program": "our DFT code", "energy_above_hull_meV_per_atom": 10, "magnetic_order": "none"}, "run_times": {"this_property": ["Our DFT code, r²SCAN+rVV10 single point with Bader charges (6 atoms, 192 k-points): 19 s on 4 vCPUs (Intel Xeon)."]}}